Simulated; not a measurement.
{"material": "amorphous SiO₂/largely crystalline HfO₂ with an oxide layer of 50% Li and 50% U", "family": "dipole layers between amorphous silica and largely crystalline hafnia", "design": {"dopant": "Li", "codopant": "U", "share": 50}, "added_cations_1e14_per_cm2": {"Li": 3.63, "U": 3.63}, "method": "Learned potentials made this structure. NEP89 quenched the two films, and PET-MAD relaxed them, and then, with every mass set to 25 u, melted the middle of the stack at 5000 K, held it at 3200 K for 4.5 ps, cooled it to 1400 K in 9 ps and then to 100 K, and relaxed it. r²SCAN at 500 eV (PAW, Γ point, dipole correction) then relaxed it for up to 12 steps, towards 0.12 eV/Å. Atoms tagged 0 stayed where the potentials put them, and those tagged 2 moved as one body. The undoped stacks' and crystalline oxides' values were calculated beforehand in the DFT code, with the same PAW files. A threshold shift is the vacuum step of a blank, which is the same stack with a layer of HfO₂, less this stack's.", "check_against_measurements": "This method missed its check: for six elements, differences between mean shifts were 0.32 V off, where 0.25 was allowed and predicting no change gives 0.44. That supports a large change's direction, and not its size. The other quantities are unchecked. No measured shift was compared for Li. No measured shift was compared for U.", "limits": "There is no silicon channel, gate metal or fixed charge, and the layer was put at the interface by hand. The potentials have no explicit long-range electrostatics. PET-MAD's energies favour large dipoles more than r²SCAN's do, so it probably exaggerates differences between layers. The slab's free faces can set its gap. The melt's height is fixed by an assumed volume for each oxide, which the added thickness mostly repeats.", "note": "This is one small glass. Its step scatters from glass to glass by 0.6 to 1.2 V, depending on the layer, so only the mean of many is a prediction. A state's shares are as the DFT code divides it among the atoms, and another division would give other shares.", "zero_of_the_shifts": "The blank only adds HfO₂ to HfO₂, which should shift nothing, yet its vacuum step lies 0.26 ± 0.05 V from that of the stack with no layer, for an unknown cause. So the zero of these shifts is unsure by about that much, and those from the blank were mostly more negative than the measured ones.", "threshold_shift_of_all_cells_V": {"mean": -0.603, "standard_error": 0.077, "cells": 122, "mean_from_the_stack_with_no_layer": -0.338}, "left_out_of_the_mean_because": "the gap was under 0.2 eV", "r2SCAN": {"vacuum_step_hafnia_less_silica_eV": -2.408, "slab_gap_eV": 0.054, "highest_filled_state_shares": {"Si": 0.04, "O": 0.93, "Hf": 0.0, "U": 0.0, "Li": 0.02}, "lowest_empty_state_shares": {"Si": 0.0, "O": 0.09, "Hf": 0.0, "U": 0.91, "Li": 0.0}, "threshold_shift_V": 0.613, "largest_force_left_eV_per_angstrom": 0.502, "dopants": {"Li": {"effective_coordination_number": 2.71, "oxygen_bond_angstrom": 1.954, "share_of_its_oxygens_on_Si": 0.7, "share_of_its_oxygens_on_Hf": 0.3}, "U": {"effective_coordination_number": 4.43, "oxygen_bond_angstrom": 2.023, "share_of_its_oxygens_on_Si": 0.26, "share_of_its_oxygens_on_Hf": 0.58}}, "Si_O_Si_bridges": 41, "oxygens_on_one_Si": 14, "O_O_bonds": 0}, "structure_from_the_learned_potentials": {"cell_angstrom": [10.5, 10.5, 29.0], "elements": "Si O O Si O O Si O O O O O O O O O O O Si Si O Si O O O O Si Si O O Si O O Si Si O Si O Si Si O O O O Si Si O O O O O O O Si Si O O O Si Si Si O O Si O O O Si O O O Si O O O O Hf O O O O Hf O O O O Hf O O O O O O Hf O Hf O O Hf O O O O Hf Hf Hf Hf Hf O Hf Hf Hf Hf O Hf Hf Hf O Hf O O O O Hf O Hf O O O O O O O O O O Hf O O Hf O Hf O O U O O O O Li O O O O O Li U O U O Li O O U O Li", "tags": "0010011010001101100100001001101110110010011110000110110111001001011101011112112111121122221212222122122211212111212211221112211122121222112221121111111111111111111111", "positions_angstrom": [[9.808, 4.388, 6.062], [6.827, 3.411, 7.856], [10.324, 7.425, 11.919], [0.954, 9.727, 6.51], [6.502, 7.398, 5.514], [4.595, 6.654, 10.076], [2.975, 4.476, 9.343], [2.878, 5.903, 8.418], [8.796, 7.714, 9.787], [0.759, 0.532, 5.524], [5.803, 4.938, 6.066], [9.678, 7.114, 7.517], [2.305, 4.342, 16.096], [9.689, 4.11, 16.535], [9.866, 4.404, 7.677], [3.273, 8.536, 8.973], [1.912, 1.876, 12.08], [4.779, 7.23, 7.351], [6.358, 0.833, 6.498], [0.96, 1.078, 13.194], [8.28, 4.0, 5.668], [10.03, 7.358, 5.954], [0.396, 3.266, 5.569], [7.738, 0.859, 7.396], [6.559, 4.622, 10.055], [0.888, 8.255, 5.828], [6.811, 3.658, 6.259], [10.397, 7.612, 10.33], [0.797, 1.884, 14.61], [4.859, 0.7, 7.214], [10.488, 4.671, 9.155], [7.12, 0.725, 12.213], [7.436, 3.156, 11.908], [3.263, 0.778, 7.648], [5.854, 3.44, 9.129], [3.201, 4.096, 11.011], [3.914, 7.117, 8.694], [10.159, 9.804, 7.532], [6.313, 1.991, 11.59], [6.037, 6.415, 6.709], [4.265, 3.652, 8.675], [7.517, 2.238, 17.472], [6.073, 2.062, 9.971], [0.35, 6.17, 9.673], [2.458, 9.549, 9.887], [0.844, 1.93, 6.374], [7.196, 6.24, 7.867], [6.655, 10.052, 5.516], [10.175, 5.834, 5.388], [1.435, 3.896, 9.194], [9.32, 4.082, 10.218], [2.39, 1.992, 6.937], [0.937, 8.855, 9.977], [8.415, 0.137, 13.035], [7.415, 8.677, 5.911], [3.072, 9.594, 11.386], [4.894, 2.796, 15.83], [2.866, 0.557, 9.266], [9.21, 0.554, 8.043], [8.287, 7.394, 8.286], [3.267, 2.888, 12.176], [6.299, 2.237, 5.653], [8.869, 8.301, 5.266], [6.072, 9.204, 17.898], [10.222, 1.77, 7.574], [2.835, 7.812, 15.93], [7.951, 5.778, 11.871], [7.896, 4.423, 11.009], [7.6, 8.695, 7.553], [9.068, 0.55, 9.607], [2.43, 9.941, 7.178], [2.938, 9.222, 12.957], [5.281, 6.941, 12.835], [8.34, 9.044, 12.931], [6.27, 2.741, 19.578], [6.265, 9.1, 23.722], [1.123, 6.893, 19.626], [8.153, 5.031, 18.301], [2.767, 9.102, 23.724], [9.544, 0.14, 19.931], [4.224, 2.618, 18.172], [8.473, 5.955, 16.106], [9.936, 5.517, 20.053], [4.511, 6.697, 21.72], [1.06, 10.016, 18.587], [6.154, 7.943, 19.0], [4.51, 2.699, 23.296], [9.763, 6.661, 23.681], [1.013, 9.421, 21.911], [2.763, 3.847, 23.734], [8.53, 7.452, 17.464], [6.261, 1.406, 23.667], [4.499, 5.464, 18.04], [2.764, 0.036, 22.191], [1.006, 1.451, 21.711], [6.265, 0.037, 22.194], [4.509, 1.446, 21.71], [0.492, 8.798, 16.542], [9.765, 0.041, 22.197], [9.765, 9.104, 23.729], [1.252, 2.774, 18.341], [4.514, 9.419, 21.905], [8.014, 1.45, 21.715], [4.515, 7.953, 23.301], [10.256, 4.148, 18.452], [7.91, 1.326, 19.389], [1.011, 2.699, 23.301], [2.945, 6.06, 16.887], [6.258, 3.848, 23.724], [0.814, 1.284, 19.55], [8.096, 6.652, 19.425], [9.64, 9.292, 17.933], [8.016, 7.953, 23.302], [9.866, 7.98, 19.499], [6.262, 5.287, 22.2], [2.762, 5.288, 22.206], [4.573, 6.669, 19.634], [3.142, 3.35, 13.717], [1.014, 7.955, 23.306], [9.761, 1.408, 23.672], [7.301, 6.853, 14.713], [2.749, 0.642, 20.1], [4.733, 10.121, 18.217], [9.763, 5.291, 22.207], [8.017, 6.699, 21.719], [2.333, 9.34, 17.159], [1.066, 5.787, 17.972], [6.307, 0.269, 20.154], [8.014, 4.173, 21.914], [8.018, 9.422, 21.909], [9.846, 6.522, 14.724], [2.764, 6.66, 23.677], [9.923, 0.815, 12.556], [2.759, 1.406, 23.662], [1.013, 4.174, 21.919], [6.267, 6.657, 23.672], [8.755, 7.128, 13.155], [6.736, 4.68, 16.269], [4.509, 4.17, 21.909], [8.012, 2.701, 23.301], [9.761, 3.85, 23.733], [4.586, 1.21, 19.537], [2.834, 0.588, 16.253], [1.009, 6.702, 21.723], [6.054, 3.726, 17.775], [1.7, 10.158, 13.531], [6.272, 5.631, 20.078], [9.51, 2.639, 19.576], [8.523, 3.174, 14.436], [6.058, 6.39, 11.065], [2.664, 7.667, 13.23], [4.769, 2.176, 12.127], [7.554, 9.976, 18.013], [9.754, 0.893, 17.109], [4.346, 9.495, 13.777], [3.62, 6.685, 11.788], [5.049, 7.63, 14.584], [8.379, 0.484, 14.626], [9.153, 2.102, 15.717], [4.478, 5.962, 15.446], [1.178, 7.65, 14.585], [2.861, 7.732, 18.591], [5.685, 8.549, 16.437], [3.003, 2.531, 15.716], [2.774, 5.722, 20.178], [9.745, 1.681, 10.73]]}, "structure_after_r2SCAN": {"cell_angstrom": [10.5, 10.5, 29.0], "elements": "Si O O Si O O Si O O O O O O O O O O O Si Si O Si O O O O Si Si O O Si O O Si Si O Si O Si Si O O O O Si Si O O O O O O O Si Si O O O Si Si Si O O Si O O O Si O O O Si O O O O Hf O O O O Hf O O O O Hf O O O O O O Hf O Hf O O Hf O O O O Hf Hf Hf Hf Hf O Hf Hf Hf Hf O Hf Hf Hf O Hf O O O O Hf O Hf O O O O O O O O O O Hf O O Hf O Hf O O U O O O O Li O O O O O Li U O U O Li O O U O Li", "tags": "0010011010001101100100001001101110110010011110000110110111001001011101011112112111121122221212222122122211212111212211221112211122121222112221121111111111111111111111", "positions_angstrom": [[9.808, 4.388, 6.062], [6.827, 3.411, 7.856], [10.458, 7.561, 11.823], [0.954, 9.727, 6.51], [6.502, 7.398, 5.514], [4.607, 6.649, 10.059], [2.978, 4.491, 9.32], [2.878, 5.903, 8.418], [8.814, 7.725, 9.783], [0.759, 0.532, 5.524], [5.803, 4.938, 6.066], [9.678, 7.114, 7.517], [2.416, 4.941, 15.754], [9.836, 4.57, 16.2], [9.866, 4.404, 7.677], [3.341, 8.565, 8.985], [1.967, 2.018, 12.004], [4.779, 7.23, 7.351], [6.358, 0.833, 6.498], [0.98, 1.28, 13.092], [8.28, 4.0, 5.668], [10.03, 7.358, 5.954], [0.396, 3.266, 5.569], [7.738, 0.859, 7.396], [6.565, 4.657, 10.022], [0.888, 8.255, 5.828], [6.811, 3.658, 6.259], [10.447, 7.651, 10.217], [0.83, 2.159, 14.474], [4.859, 0.7, 7.214], [10.507, 4.675, 9.134], [7.093, 0.823, 12.212], [7.423, 3.237, 11.884], [3.263, 0.778, 7.648], [5.851, 3.466, 9.113], [3.224, 4.204, 10.981], [3.914, 7.117, 8.694], [10.159, 9.804, 7.532], [6.299, 2.083, 11.577], [6.037, 6.415, 6.709], [4.265, 3.652, 8.675], [7.595, 2.731, 17.041], [6.046, 2.096, 9.97], [0.367, 6.174, 9.645], [2.439, 9.6, 9.781], [0.844, 1.93, 6.374], [7.196, 6.24, 7.867], [6.655, 10.052, 5.516], [10.175, 5.834, 5.388], [1.444, 3.89, 9.194], [9.341, 4.081, 10.204], [2.39, 1.992, 6.937], [0.945, 8.883, 9.797], [8.497, 0.383, 12.931], [7.415, 8.677, 5.911], [2.97, 9.75, 11.289], [4.957, 3.443, 15.605], [2.854, 0.616, 9.233], [9.21, 0.554, 8.043], [8.287, 7.394, 8.286], [3.293, 3.019, 12.126], [6.299, 2.237, 5.653], [8.869, 8.301, 5.266], [6.281, 9.811, 17.57], [10.222, 1.77, 7.574], [3.193, 8.442, 15.694], [7.992, 5.859, 11.774], [7.912, 4.471, 10.964], [7.6, 8.695, 7.553], [9.087, 0.564, 9.614], [2.43, 9.941, 7.178], [2.934, 9.468, 12.857], [5.532, 7.507, 12.57], [8.505, 9.296, 12.814], [6.407, 3.307, 19.116], [6.471, 9.768, 23.376], [1.318, 7.51, 19.293], [8.47, 5.676, 17.956], [2.973, 9.77, 23.378], [9.751, 0.769, 19.627], [4.204, 3.175, 17.885], [8.616, 6.472, 15.902], [10.168, 6.131, 19.72], [4.718, 7.365, 21.374], [1.262, 10.571, 18.279], [6.322, 8.563, 18.67], [4.716, 3.367, 22.95], [9.97, 7.329, 23.335], [1.22, 10.089, 21.565], [2.97, 4.515, 23.387], [8.68, 8.073, 17.148], [6.467, 2.074, 23.321], [4.656, 6.041, 17.712], [2.97, 0.704, 21.844], [1.212, 2.119, 21.365], [6.472, 0.705, 21.848], [4.716, 2.114, 21.364], [0.72, 9.298, 16.25], [9.971, 0.709, 21.851], [9.971, 9.772, 23.382], [1.453, 3.275, 17.788], [4.721, 10.087, 21.559], [8.22, 2.118, 21.368], [4.722, 8.621, 22.954], [10.448, 4.762, 18.093], [8.111, 1.926, 18.987], [1.217, 3.367, 22.955], [3.144, 6.672, 16.566], [6.465, 4.516, 23.378], [0.992, 1.857, 19.173], [8.302, 7.268, 19.106], [9.829, 9.856, 17.592], [8.223, 8.621, 22.955], [10.059, 8.592, 19.176], [6.468, 5.955, 21.854], [2.968, 5.956, 21.86], [4.792, 7.258, 19.296], [3.105, 3.534, 13.66], [1.22, 8.623, 22.96], [9.968, 2.076, 23.325], [7.387, 7.286, 14.508], [2.932, 1.252, 19.745], [4.93, 10.73, 17.862], [9.97, 5.959, 21.861], [8.223, 7.367, 21.373], [2.539, 9.904, 16.864], [1.267, 6.367, 17.634], [6.527, 0.887, 19.806], [8.221, 4.841, 21.568], [8.224, 10.09, 21.562], [9.936, 6.904, 14.468], [2.97, 7.328, 23.331], [9.965, 1.083, 12.417], [2.966, 2.074, 23.316], [1.219, 4.842, 21.573], [6.473, 7.325, 23.325], [8.797, 7.359, 12.893], [6.948, 5.183, 15.967], [4.715, 4.838, 21.562], [8.218, 3.369, 22.955], [9.967, 4.518, 23.387], [4.784, 1.784, 19.231], [3.057, 1.168, 15.924], [1.216, 7.37, 21.377], [6.0, 4.172, 17.252], [1.641, 10.321, 13.458], [6.495, 6.271, 19.74], [9.757, 3.246, 19.192], [8.659, 3.542, 14.118], [6.144, 6.454, 10.921], [2.795, 7.898, 13.16], [4.779, 2.317, 12.15], [7.75, 10.572, 17.709], [9.892, 1.455, 16.993], [4.352, 9.902, 13.562], [3.758, 6.963, 11.729], [5.296, 8.152, 14.332], [8.502, 0.812, 14.514], [9.242, 2.547, 15.471], [4.601, 6.465, 15.134], [1.06, 8.033, 14.18], [3.053, 8.336, 18.273], [5.985, 9.154, 16.102], [2.868, 3.093, 15.688], [2.968, 6.341, 19.833], [9.797, 1.88, 10.524]]}, "run_times": ["melt and quench of 2 cells with the learned potential PET-MAD, 64 runs (166 atoms): 2,204 to 5,526 s each on 4 vCPUs (AMD EPYC, Intel Xeon).", "r²SCAN relaxation, 127 runs (166 atoms): 460 to 5,782 s each on 16 vCPUs (AMD EPYC, Intel Xeon).", "HSE06 single point, 4 runs (166 atoms): 668 to 1,312 s each on 16 vCPUs (AMD EPYC, Intel Xeon)."]}